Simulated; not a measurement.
{"formula": "Ba2Ho(BO3)2Cl", "space_group": "P2_1/m", "property": "doping limits", "method": {"name": "r²SCAN supercells of the charged native defects, at one k-point, corrected for their size, and set against HSE06's band edges", "program": "VASP 6.6.1, with our DFT code for the band edges and the permittivity, and pydefect 0.10.1 for the correction", "known_error": "Where two crystals' limits differed by 0.75 eV or more, the one with the lower value had reached the higher measured carrier density in 26 of 26 p-type pairs, mostly against three oxides, and 36 of 47 n-type ones, and in wide gaps the limits can be too hopeful by 0.7 eV or more."}, "notes": ["A limit is the Fermi level at which the first of these native defects costs nothing, and says nothing of whether a dopant dissolves or is shallow. The growth may be as rich in Cl as the element is at 0 K, and isn't limited by the hot gas.", "The remaining notes are on the crystal's structure and ground state.", "Ho is calculated as trivalent, with its 4f electrons held in the core, so their moment and levels are left out. Its PAW file is pslibrary's, regenerated with an added f projector that was set by agreement with VASP.", "The gap in r²SCAN is usually too narrow, but the 4f levels that are left out, above all Pr's and Tb's, can really lie inside a wide gap, and make the real one narrower still."], "values": {"host_band_gap_eV": 5.82, "p_type_limit_above_valence_band_eV": null, "n_type_limit_below_conduction_band_eV": null, "growth_for_these_limits": "the best for each doping", "are_only_lower_bounds": true}, "structure": {"cell": {"a": 6.412, "b": 5.297, "c": 11.283, "beta": 96.17}, "sites": [["Ba", "2e", 0.0915, 0.25, 0.205], ["Ba", "2e", 0.3433, 0.25, 0.5757], ["Ho", "2e", 0.3484, 0.25, 0.9138], ["B", "2e", 0.6232, 0.25, 0.2733], ["B", "2e", 0.7898, 0.25, 0.9278], ["O", "2e", 0.4761, 0.25, 0.3531], ["O", "2e", 0.9938, 0.25, 0.9075], ["O", "4f", 0.2921, 0.5272, 0.764], ["O", "4f", 0.3255, 0.5303, 0.0649], ["Cl", "2e", 0.8513, 0.25, 0.5869]], "relaxed_in": "r²SCAN", "starting_structure": "a measured one from the Crystallography Open Database"}, "ground_state": {"method": "r²SCAN", "program": "our DFT code", "energy_above_hull_meV_per_atom": 0, "magnetic_order_without_4f_moments": "none"}, "notes_on_the_results": {"notes": ["The limits are from vacancies of Ba, Ho, B, O and Cl; the vacancy of a whole BO₃ ion; interstitial Ba, Ho, B, O and Cl; the antisites O on Ba, O on Ho, O on B, Cl on O, Cl on Ba, Cl on Ho, Cl on B, Ba on O, Ba on Cl, Ho on O, Ho on Cl, Ho on Ba, B on O, B on Cl, O on Cl and Ba on Ho. Of the sites of O, only three were calculated. Net charges are in brackets, with any spin. With its electrons paired, each is taken at its usual charges, or, if it has none, at growing charges of both signs, up to one that is too great for it, and beyond 4 only as far as its ions' full charges lead. Unpaired electrons are tried where one of those states has a level for them. A listed state needn't be the defect's stable one anywhere in the gap, and at a high charge may include carriers that the host traps beside it. No molecular ion was calculated as an interstitial. The supercell has 96 atoms, and its images lie 12.4 Å apart. There, at one mean-value k-point, away from Γ, VASP relaxed 256 defect structures with PBEsol, and then, with r²SCAN, each defect's best at each charge that it held. A relaxation stops, often at its first step in the second functional, once it is predicted to gain under 4 meV more in the first or 8 meV in the second, and that gain is counted. One that runs out of steps may have up to 50 meV left. The size correction (after Kumagai and Oba) uses a static permittivity of 9.4 to 12.7 by axis.", "Aligned by the mean electrostatic potential, HSE06's valence-band top lies 0.81 eV below r²SCAN's, and its conduction-band bottom 0.29 eV above r²SCAN's, whose gap is 4.72 eV with the supercell's settings. The 4f electrons of Ho are held in the core, so any band edge, level or trapping that they would bring is left out. HSE06 can make a gap this wide too narrow, and both limits too hopeful. In our tests the limits were up to 0.7 eV too hopeful in main-group oxides and nitrides, and the gaps fell shortest in salts, while those of titanates and a tantalate were about right. The chemical potentials are bounded by the crystal's competing phases, calculated in our DFT code with r²SCAN at 0 K, and by O₂ at 1000 K and 1 bar, with free energies from CODATA and the NIST-JANAF tables. Any lower form of its own formula is ignored.", "p-type limit: not settled, since a calculation gave no energy for the O vacancy (2+), which might pin first. The structures that did settle put it at 0.81 eV or more, counted from the valence-band top into the gap. With the Fermi level at that value, the Cl vacancy (+) costs nothing. This is with chemical potentials, counted from the elements at 0 K, of −5.73 eV for Ba, −8.61 eV for Ho, −5.16 eV for B, −1.10 eV for O and −1.56 eV for Cl, in equilibrium with O₂ gas at 1000 K and 1 bar, solid BaCl₂ from the Materials Project, solid HoBO₃ from the Materials Project and solid Ba₂B₅O₉Cl from the Materials Project.", "In that growth, with the Fermi level at the valence-band top, the formation energies, in the order in which the donors would pin it, are −0.81 eV for the Cl vacancy (+), −2.08 eV for the BO₃ vacancy (3+), −1.29 eV for Ba on Cl (3+), −0.36 eV for Ho on Ba (+), −0.57 eV for interstitial B (3+), 0.09 eV for interstitial Ho (3+), 0.37 eV for interstitial Ba (2+), 1.17 eV for Ba on O (4+), 0.45 eV for Cl on O (+), 1.45 eV for the BO₃ vacancy (2+, spin 1/2), 1.65 eV for Cl on B (2+), 2.69 eV for B on O (3+), 2.81 eV for Ba on Cl (2+, spin 1/2), 1.56 eV for interstitial Cl (+), 6.71 eV for Ho on O (3+), 5.15 eV for B on O (2+, spin 1/2), 5.82 eV for Ba on O (2+), 6.92 eV for Ho on Cl (2+), 3.68 eV for O on B (+), 10.40 eV for Ho on O (2+, spin 1/2), 7.08 eV for Ba on Cl (+, spin 1), 9.61 eV for B on O (+), 10.67 eV for Ho on Cl (+, spin 1/2) and 13.86 eV for Ho on O (+). For Ho on Cl (4+) there is only a rough estimate from PBEsol, by which it would pin the Fermi level later. Around the Cl vacancy (+), its 6 nearest Ba (at first 3.17 to 3.53 Å away) move about 0.1 Å outwards, its 6 nearest O (at first 3.37 to 3.63 Å away) move by up to 0.4 Å inwards, and its nearest B (at first 3.68 Å away) moves about 0.15 Å inwards.", "n-type limit: not settled, since a calculation gave no energy for interstitial Cl (−), which might pin first. The structures that did settle put it at 0.94 eV or more, counted from the conduction-band bottom into the gap. With the Fermi level at that value, the Ba vacancy (2−) costs nothing. This is with chemical potentials, counted from the elements at 0 K, of −1.62 eV for Ba, −2.83 eV for Ho, −0.32 eV for B, −4.69 eV for O and −3.70 eV for Cl, in equilibrium with solid Ba₃Ho(BO₃)₃ from the Materials Project, solid BaB₆ from the Materials Project, solid Ho₂O₃ from the Materials Project and solid Ba₂(BO₃)Cl (structure by analogy). The limit depends on how stable solid Ba₂(BO₃)Cl really is, for which only a predicted structure was used.", "In that growth, with the Fermi level at the conduction-band bottom, the formation energies, in the order in which the acceptors would pin it, are −1.87 eV for the Ba vacancy (2−), −0.89 eV for interstitial O (2−), −1.08 eV for Cl on Ba (3−), −0.82 eV for the B vacancy (3−), −0.52 eV for the Ho vacancy (3−), −0.13 eV for O on Cl (−), 0.03 eV for Ba on Ho (−), 0.28 eV for the Cl vacancy (−), 1.51 eV for B on Cl (3−, spin 1/2), 2.09 eV for B on Cl (4−), 2.51 eV for B on O (3−), 1.79 eV for B on Cl (2−, spin 1), 2.13 eV for B on O (2−, spin 1/2), 2.42 eV for the B vacancy (2−, spin 1/2), 6.79 eV for Ho on Cl (4−, spin 1), 5.79 eV for Ba on Cl (3−), 3.96 eV for O on Ba (2−), 6.42 eV for Ho on Cl (3−, spin 1/2), 6.65 eV for Ba on O (3−, spin 1/2), 8.99 eV for Ba on O (4−), 2.52 eV for the Ba vacancy (−, spin 1/2), 5.35 eV for Ba on Cl (2−, spin 1/2), 2.75 eV for B on Cl (−, spin 1/2), 8.35 eV for Ho on O (3−), 6.16 eV for Ho on Cl (2−, spin 1), 6.58 eV for Ba on O (2−, spin 1), 3.31 eV for B on O (−), 6.84 eV for Cl on Ho (2−), 7.47 eV for Cl on B (2−), 5.74 eV for Ba on Cl (−), 6.00 eV for Cl on Ba (−), 6.75 eV for Ba on O (−, spin 3/2), 7.88 eV for Ho on O (−, spin 1), 9.67 eV for O on B (−) and 13.09 eV for O on Ho (−). Where a defect costs more at a greater charge, by these energies it never takes that charge with the Fermi level in the gap. Around the Ba vacancy (2−), its 5 nearest O (at first 2.63 to 2.97 Å away) move about 0.15 Å outwards, its 2 nearest B (at first 3.14 Å away) move about 0.1 Å outwards, and its nearest Cl (at first 3.17 Å away) moves about 0.1 Å outwards.", "O on Ba (4+), O on Ho (+), O on B (3+), O on B (2+), Cl on Ba (+), Cl on Ho (2+), Cl on Ho (+), Ho on Ba (2+), B on Cl (4+), B on Cl (3+) and Cl on Ho (−) are left out, since each doesn't hold that charge here, and takes electrons from the valence band or from distant atoms. O on B (5−) and O on B (4−) are left out, since each doesn't hold that charge here, and gives electrons to the conduction band or to distant atoms. Interstitial Ba (+), interstitial Ho (2+), O on Ba (2+), O on Ba (3+), Cl on B (4+), Cl on B (+), Ba on O (3+), Ba on O (+), Ho on O (5+), Ho on O (4+), Ho on Cl (3+), B on O (5+), B on Cl (2+), the Ho vacancy (2−), interstitial O (−), O on Ba (4−), O on Ba (−), O on Ho (3−), O on Ho (5−), O on Ho (2−), O on B (3−), O on B (2−), Cl on Ba (2−), Cl on Ho (4−), Cl on Ho (3−), Cl on B (4−), Cl on B (−), Cl on B (3−), Ba on Cl (4−), Ho on O (2−) and Ho on Cl (−) are left out, since each gave no energy, so a limit may in truth lie deeper in the gap. Whether a defect holds a charge was tested only in PBEsol or r²SCAN, so a state that is left out might be held with the Fermi level between r²SCAN's band edge and HSE06's. One of the runs for each of O on Ba (4+), O on B (3+), Cl on Ba (+), Cl on Ho (2+), Cl on B (2+), Ba on O (4+), Ba on Cl (2+, spin 1/2), Ho on O (+), Ho on O (3+), Ho on O (2+, spin 1/2), Ho on Cl (4+), B on O (+), B on O (3+), B on O (2+, spin 1/2), B on Cl (4+), O on Ba (2−), O on Ho (−), O on B (5−), Cl on Ba (−), Cl on Ho (2−), Cl on B (2−), Ba on O (2−, spin 1), Ba on O (4−), Ba on O (3−, spin 1/2), Ba on Cl (−), Ba on Cl (3−), Ba on Cl (2−, spin 1/2), Ho on O (−, spin 1), Ho on O (3−) and B on O (3−) gave no usable energy, so a cheaper form may have been missed. A hole or an electron in a wide orbital that is made of a band's own states is taken to move with that band's edge from r²SCAN to HSE06. The formation energies above include that change, which is 1.14 eV for Ba on O (4−)."]}, "run_times": {"this_property": ["Our DFT code, r²SCAN single point (24 atoms, 24 k-points): 29 s on 4 vCPUs (Intel Xeon).", "Our DFT code, HSE06 single point with band energies (24 atoms, 18 k-points, bands at 1 k-point): 70 s on 16 vCPUs (AMD EPYC).", "Our DFT code, r²SCAN single point with band energies (24 atoms, 64 k-points, bands at 4 k-points): 10 s on 16 vCPUs (AMD EPYC).", "Our DFT code, r²SCAN DFPT Γ-point phonons, permittivity and Born charges with their ground state (24 atoms, 24 k-points): 9.2 min on 16 vCPUs (AMD EPYC).", "pydefect, finite-size charge corrections, 219 runs: 1 to 4 s each on 4 vCPUs, summing to 9.2 min.", "Our DFT code, r²SCAN DFPT permittivity and Born charges with their ground state (24 atoms, 24 k-points): 2.0 min on 16 vCPUs (AMD EPYC).", "Our DFT code, RPA@r²SCAN dielectric matrix at one q-point with its ground state (24 atoms, 2 k-points, 1,590 empty bands, 150 eV screening cutoff): 95 s on 16 vCPUs (Intel Xeon).", "Our DFT code, DD-RSH-CAM single point (24 atoms, 18 k-points): 90 s on 16 vCPUs (Intel Xeon).", "Our DFT code, DD-RSH-CAM's screened stand-in single point with band energies (24 atoms, 18 k-points, bands at 1 k-point): 2.6 min on 16 vCPUs (Intel Xeon).", "Its runs, timed or not, include those on the perfect crystal, and any on an element, but not those behind its hull of competing phases."]}}